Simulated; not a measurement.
{"title": "Selective deposition: binding and first reactions of Hf(OiPr)₄ [tetraisopropoxohafnium] on bare Cu(111)", "notation": "A star marks what is bound to the surface. OiPr is isopropoxo.", "series": [{"series": "Selective deposition: Hf(OiPr)₄ [tetraisopropoxohafnium] on each surface", "what_changes": "the surface"}, {"series": "Selective deposition: each precursor on bare Cu(111)", "what_changes": "the precursor"}], "method": {"slab": "The slab was cut from the bulk crystal, with 4 atomic layers. The lowest 2 are held at the bulk's places. Its pattern was then repeated in a wider cell. For this record DFT relaxed all but the 54 held atoms of the slab's 108 (Cu₁₀₈), in a periodic cell of 13.08 by 13.08 Å at 120° (1.48 nm²) that is 30 Å high.", "dft": "Plane-wave PAW DFT, with a cutoff of 540 eV (around which the plane waves fade out), a 3×3 mesh of k-points shifted from Γ by 0.5 and 0.5 of a step, Gaussian smearing of 0.2 eV and a dipole correction. Each gas is one molecule in a box, at the same cutoff. Structures were converged on r²SCAN+rVV10's own forces, to 0.03 eV/Å unless a doubt says otherwise, by our optimiser, in which a learned potential only chooses the next point. Each energy is then a single point with a search for lower electronic states, magnetic ones included. The values in optB88-vdW, rev-vdW-DF2 and RPBE are such single points on r²SCAN+rVV10's structures, and not those methods' own minima or saddles. RPBE has no dispersion term, so can put a state that dispersion binds, as it does a large adsorbed molecule, far too high.", "search_for_poses": "Poses of the whole molecule were proposed by the learned potential PET-MAD-S 1.6.0 and another learned potential, from 240 starts and by brief heating. DFT relaxed 7 of the lowest. The bound state is the lowest that stayed whole, of those and of the reactions' own starts, and a lower one may exist.", "search_for_reactions": "The sorts of reaction were chosen by rule, from the molecule's groups and the face's sites. Each was searched with the potential PET-MAD (PET-MAD-S 1.6, learned from r²SCAN without spin), with D3(BJ) added, from many docked starts at a few sites of each kind and from the lowest poses, by climbing from half-made bonds and by driving them. DFT followed the likeliest paths of the likeliest sorts, going by their tops and by how firmly their products are held. A product is its own path's, and a lower one may lie at another site. A saddle has a negative curvature in DFT, and was followed down on both sides. No barrier was searched for between the gas, the bound state and a path's own start. A lower path, or another reaction altogether, may exist.", "warnings": "The optimiser's points go through the program's interface for dynamics, which can warn of a trajectory's energy whenever the search jumps to an unrelated structure. A real change of electronic state at a given structure shows against its single point, and is then listed as a doubt.", "states": "All of these are r²SCAN+rVV10's, unless a key names another method. An atom's number is its place in the cell, and a bonded neighbour is any atom within about 1.3 times the sum of the covalent radii, which at a saddle can be a mere contact. Energies count from the surface before the step, with any arriving gas far away. An imaginary wavenumber is from DFT's curvature along a direction that the optimiser's model gave, so its size is a lower limit. Where a molecule has no bound empty level, its LUMO is a state of its box. A d band's centre is taken from 10 eV below the Fermi level to 5 eV above. The dipole is the whole cell's, and is positive where its positive end is on top. Lists of vibrations hold the other atoms still, and so can give a smaller imaginary one. Positions are those of the molecule and the atoms that hold it, with the vacuum along +z."}, "known_errors": ["This method's transition states missed our check against measurements: r²SCAN+rVV10 put 18 of 19, mostly of small molecules on silicon and metals, lower against the gas than experiments do, and was off by 0.38 eV on average (76% of their mean size, or 3.7 decades in a rate at 250 °C), and rev-vdW-DF2 by 0.30 eV (59%). A second check judged r²SCAN+rVV10's mean errors by pass marks that we fixed beforehand. Its measurements are mostly of small molecules, and its desorptions mostly of weakly bound ones, near 200 K. The 55 free-energy barriers to desorption from metals were 22% off, mostly too high, which passes, but is no better than guessing one value for all (rev-vdW-DF2 was 30% off, mostly too low, and misses). Without Au and Ag r²SCAN+rVV10's error is 32%, which would miss. The 31 on bare oxides and graphite were 18% off, which passes (rev-vdW-DF2 was 29% off, and misses). The 20 prefactors of desorption were 1.5 decades off, mostly too high, which only just passes, but is no better than guessing one value for all. The 16 free-energy barriers to a first reaction on metals were 26% off, mostly too low, which misses (rev-vdW-DF2 was 26% off, mostly too low, and misses). The 14 free-energy barriers to a layer's decomposition on metals were 51% off, mostly too high, which misses, and is no better than guessing one value for all (rev-vdW-DF2 was 50% off, and misses). The worst was four times too high, in a perfect layer that left its fragments no free site, and 3 more layers gave no value. The 10 chances that a precursor reacts at a collision were 4.2 decades off, too high in 8, which misses, and is no better than guessing one value for all (rev-vdW-DF2 was 4.0 decades off, too high in 8, and misses). About half of those references are our estimates from the dose that saturates a face, whereas the calculation is for its best site. The 12 chances that H₂ or CH₄ reacts at a collision with a metal were 1.6 decades off, too high in 12, which passes (rev-vdW-DF2 was 1.0 decades off, too high in 10, and passes). The 43 full layers' densities were 27% off, which misses. On metals the outcome was right for 42 of 43 molecules that react on heating, and 18 of 27 that leave whole, which misses. Another 5 of its slowest cases hadn't ended. No rate was checked for a precursor of Mo, Ru or Hf, on a native oxide, or for any precursor on a layer.", "In r²SCAN+rVV10, 39 bound states moved by 0.02 eV on average (1% of the binding), and by 0.2 eV at most. The tops of 34 fastest reactions moved by 0.11 eV (11% of the barrier): four were lower by 0.1 to 0.5 eV, and three were higher, the worst by 0.8 and 1.2 eV. Once a slower reaction's top fell by 0.5 eV, which made it the fastest. Both searches share their potentials and their rules for sites, so they can miss the same path.", "Outside the rates, energies are electronic ones, extrapolated to no smearing, with no zero-point, thermal or entropy terms and no spin–orbit coupling. They hold for this slab and coverage, and the slab's size wasn't varied for this case.", "The face is one ideal slab, without steps, defects or impurities other than any that its description names, and it carries one such molecule in each cell.", "These are calculated steps on ideal slabs, and no forecast of whether or where a film grows, even where the methods agree. A rule that we built on such steps called 22 of 50 published cases of selective deposition rightly (44%), where always saying “no selectivity” gets 25."], "binding": {"value": {"quantity": "adsorption energy, which is negative where it binds. With its sign turned it's the barrier to desorption, if none lies in the way of adsorption", "eV": {"r²SCAN+rVV10": -1.99, "optB88-vdW": -1.7, "rev-vdW-DF2": -1.39, "RPBE": 1.2}, "agreement": "The slab's 3 methods with dispersion agree on the sign, and span 0.60 eV, or 30% of r²SCAN+rVV10's value. RPBE, without dispersion, has the opposite sign to r²SCAN+rVV10."}, "relaxed_poses_above_the_lowest_in_r²SCAN+rVV10_eV": "0.00, 0.05, 0.05, 0.05, 0.15, 0.23, 0.63. These are the relaxations' own energies, before any search for a lower magnetic state.", "held_by": "2 bonds between its O and the face's Cu and 3 bonds between its Hf and the face's Cu", "shortest_distances_Å": {"its O to the face's Cu": 2.12, "its Hf to the face's Cu": 3.16}, "its_most_stretched_bond": "Hf–O, by 4%", "states": {"the surface alone": {"bonded_neighbours_Å": {"Cu82": "9 Cu at 2.50 to 2.52", "Cu99": "9 Cu at 2.50 to 2.52"}, "bader_charges_e": {"Cu82": -0.03, "Cu99": -0.03}, "work_function_eV": 4.94, "d_band_centres_from_the_fermi_level_eV": {"Cu82": -2.64, "Cu99": -2.64}, "dipole_e_Å": 0.01}, "the free molecule": {"bonded_neighbours_Å": {"Hf109": "O124 1.92, O135 1.92, O146 1.92, O113 1.92", "O135": "C133 1.40, Hf109 1.92", "O146": "C144 1.40, Hf109 1.92"}, "bader_charges_e": {"Hf109": 2.64, "O135": -1.27, "O146": -1.27}, "homo_lumo_gap_eV": {"r²SCAN+rVV10": 5.94}}, "the bound molecule": {"bonded_neighbours_Å": {"Cu82": "O135 2.14, 9 Cu at 2.54 to 2.58, Hf109 3.18", "Cu99": "O146 2.12, 9 Cu at 2.54 to 2.58, Hf109 3.20", "Hf109": "O113 1.90, O124 1.91, O135 1.99, O146 2.00, Cu100 3.16, Cu82 3.18, Cu99 3.20", "O135": "C133 1.43, Hf109 1.99, Cu82 2.14", "O146": "C144 1.44, Hf109 2.00, Cu99 2.12"}, "bader_charges_e": {"Cu82": 0.12, "Cu99": 0.13, "Hf109": 2.59, "O135": -1.23, "O146": -1.23, "sum over the atoms from the gas": -0.06}, "work_function_eV": 3.64, "dipole_e_Å": 1.07}}, "vibrations": {"method": "r²SCAN+rVV10, harmonic, with imaginary wavenumbers written as negative", "moving_atoms": "C12H28HfO4", "zero_point_energy_less_the_reactants_eV": -0.04, "wavenumbers_per_cm": [3107, 3105, 3101, 3100, 3097, 3095, 3093, 3092, 3091, 3090, 3087, 3082, 3078, 3078, 3075, 3075, 3021, 3017, 3008, 3004, 3003, 3002, 3000, 2998, 2951, 2779, 2772, 2757, 1499, 1491, 1487, 1486, 1483, 1479, 1478, 1477, 1473, 1471, 1468, 1466, 1465, 1463, 1461, 1459, 1399, 1393, 1392, 1391, 1382, 1376, 1375, 1375, 1365, 1356, 1355, 1354, 1341, 1336, 1323, 1323, 1188, 1184, 1181, 1179, 1166, 1155, 1154, 1153, 1150, 1144, 1117, 1114, 1043, 1027, 951, 946, 937, 936, 936, 936, 922, 917, 915, 914, 864, 860, 844, 842, 558, 554, 520, 507, 490, 474, 461, 437, 425, 413, 411, 406, 368, 356, 299, 284, 278, 270, 266, 261, 241, 233, 232, 228, 189, 185, 155, 134, 118, 116, 101, 98, 87, 76, 75, 70, 58, 52, 48, 47, 37, 36, 32, 30, 28, 21, 12]}, "positions_Å": "Cu82 -1.43 5.02 12.27; Cu99 -3.66 6.31 12.27; Cu100 -1.44 7.57 12.12; Hf109 -2.04 6.48 15.02; C110 -1.07 10.43 15.84; C111 -0.27 9.27 15.27; C112 1.02 8.99 16.01; O113 -1.07 8.11 15.23; H114 -0.48 11.34 15.80; H115 -1.34 10.23 16.88; H116 -1.98 10.58 15.26; H117 -0.01 9.52 14.22; H118 0.81 8.72 17.06; H119 1.67 9.87 15.99; H120 1.55 8.16 15.54; C121 -2.30 4.78 18.91; C122 -2.53 6.12 18.23; C123 -1.58 7.19 18.73; O124 -2.39 5.97 16.83; H125 -2.99 4.03 18.51; H126 -2.47 4.86 19.98; H127 -1.28 4.44 18.74; H128 -3.57 6.44 18.42; H129 -1.76 8.14 18.21; H130 -0.55 6.89 18.55; H131 -1.71 7.36 19.80; C132 0.81 4.65 15.91; C133 -0.15 3.94 14.98; C134 -0.96 2.85 15.65; O135 -1.04 4.89 14.37; H136 0.28 5.13 16.73; H137 1.37 5.42 15.35; H138 1.53 3.95 16.32; H139 0.44 3.48 14.16; H140 -1.58 3.27 16.45; H141 -1.62 2.37 14.91; H142 -0.30 2.08 16.06; C143 -4.94 8.20 15.86; C144 -5.15 6.98 14.99; C145 -5.71 5.78 15.72; O146 -3.92 6.62 14.36; H147 -4.54 9.02 15.27; H148 -4.25 7.99 16.68; H149 -5.89 8.53 16.30; H150 -5.86 7.25 14.19; H151 -5.84 4.95 15.03; H152 -6.69 6.02 16.16; H153 -5.03 5.47 16.52"}, "reactions": [{"sort": "scission of one of its C–H bonds", "equation": "Hf(OiPr)₄ → C₁₂H₂₇HfO₄* + H*, by C–H scission", "reacting_bonds": {"where_the_path's_search_began": "at a C bonded to two C, one H and one O, over one Cu atom", "bonds_to_break": ["C122–H128"], "pairs_that_the_search_drew_together": ["H128–Cu86", "C122–Cu86"]}, "outcome": "One saddle was found on the path.", "values": [{"quantity": "barrier, from the bound molecule to the highest saddle", "eV": {"r²SCAN+rVV10": 0.97, "optB88-vdW": 1.01, "rev-vdW-DF2": 0.99, "RPBE": 1.24}, "agreement": "The slab's 3 methods with dispersion span 0.04 eV, or 4% of r²SCAN+rVV10's value."}, {"quantity": "energy of the highest saddle, from the reactants apart", "eV": {"r²SCAN+rVV10": -1.02, "optB88-vdW": -0.69, "rev-vdW-DF2": -0.4, "RPBE": 2.44}, "agreement": "The slab's 3 methods with dispersion agree on the sign, and span 0.62 eV, or 61% of r²SCAN+rVV10's value. RPBE, without dispersion, has the opposite sign to r²SCAN+rVV10."}, {"quantity": "reaction energy with all the products on the surface, from the reactants apart", "eV": {"r²SCAN+rVV10": -1.32, "optB88-vdW": -0.97, "rev-vdW-DF2": -0.68, "RPBE": 1.98}, "agreement": "The slab's 3 methods with dispersion agree on the sign, and span 0.64 eV, or 48% of r²SCAN+rVV10's value. RPBE, without dispersion, has the opposite sign to r²SCAN+rVV10."}], "states": [{"state": "the path's start", "is": "a minimum", "energy_eV": -1.86, "lengths_Å": {"C122–H128": 1.11, "H128–Cu86": 2.1, "C122–Cu86": 3.1}, "bonded_neighbours_Å": {"Cu86": "9 Cu at 2.48 to 2.58", "C122": "H128 1.11, O124 1.43, C123 1.51, C121 1.51", "H128": "C122 1.11"}, "bader_charges_e": {"Cu86": -0.01, "C122": 0.55, "H128": -0.04, "sum over the atoms from the gas": -0.08}, "work_function_eV": 3.88, "dipole_e_Å": 0.88, "other_bonds_since_the_reactants": "Cu82–Hf109, Cu84–Hf109, Cu84–O124, Cu100–O146 and Cu104–Hf109 formed"}, {"state": "the saddle", "is": "a saddle", "energy_eV": -1.02, "lengths_Å": {"C122–H128": 1.74, "H128–Cu86": 1.72, "C122–Cu86": 3.25}, "imaginary_wavenumber_per_cm": 471, "bonded_neighbours_Å": {"Cu86": "H128 1.72, 9 Cu at 2.49 to 2.55", "C122": "O124 1.28, C123 1.50, C121 1.50", "H128": "Cu86 1.72, Cu83 1.76"}, "bader_charges_e": {"Cu86": 0.07, "C122": 0.83, "H128": -0.26, "sum over the atoms from the gas": 0.03}, "work_function_eV": 3.81, "dipole_e_Å": 0.93, "other_bonds_since_the_reactants": "Cu82–Hf109, Cu83–H128, Cu100–Hf109, Cu100–O146 and Cu104–Hf109 formed"}, {"state": "the path's end", "is": "a minimum", "energy_eV": -1.32, "lengths_Å": {"C122–H128": 3.17, "H128–Cu86": 1.72, "C122–Cu86": 4.13}, "bonded_neighbours_Å": {"Cu86": "H128 1.72, 9 Cu at 2.51 to 2.55", "C122": "O124 1.23, C121 1.48, C123 1.49", "H128": "Cu86 1.72, Cu83 1.72, Cu84 1.72"}, "bader_charges_e": {"Cu86": 0.06, "C122": 0.97, "H128": -0.3, "sum over the atoms from the gas": 0.19}, "work_function_eV": 3.55, "dipole_e_Å": 1.14, "other_bonds_since_the_reactants": "Cu82–Hf109, Cu83–H128, Cu84–H128, Cu100–Hf109, Cu100–O146 and Cu104–Hf109 formed"}], "vibrations_at_its_top": {"method": "r²SCAN+rVV10, harmonic, with imaginary wavenumbers written as negative", "moving_atoms": "C12H28HfO4", "zero_point_energy_less_the_reactants_eV": -0.23, "wavenumbers_per_cm": [3120, 3117, 3115, 3104, 3103, 3100, 3100, 3097, 3086, 3085, 3085, 3074, 3072, 3068, 3065, 3055, 3020, 3010, 3007, 2998, 2989, 2979, 2979, 2963, 2948, 2945, 2746, 1499, 1494, 1486, 1483, 1481, 1475, 1473, 1467, 1465, 1464, 1460, 1459, 1457, 1447, 1441, 1437, 1420, 1393, 1391, 1390, 1376, 1375, 1372, 1371, 1370, 1356, 1355, 1349, 1347, 1343, 1319, 1245, 1182, 1178, 1176, 1166, 1159, 1148, 1144, 1142, 1140, 1119, 1072, 1037, 1017, 1005, 956, 954, 933, 931, 930, 919, 918, 909, 898, 868, 861, 858, 842, 678, 612, 563, 550, 510, 499, 467, 456, 452, 419, 414, 410, 396, 340, 308, 293, 281, 277, 274, 263, 249, 241, 238, 232, 229, 228, 198, 169, 159, 147, 144, 133, 118, 113, 99, 82, 78, 69, 67, 62, 61, 51, 37, 30, 28, 24, 17, 14, -482]}, "positions_Å": {"the saddle": "Cu82 -1.45 5.04 12.12; Cu83 -1.45 2.50 12.16; Cu86 0.71 1.26 12.16; Cu100 -1.46 7.55 12.29; Cu104 0.73 6.28 12.12; Hf109 -0.61 5.89 14.75; C110 -4.35 5.64 15.72; C111 -3.19 5.59 16.70; C112 -3.37 4.49 17.73; O113 -1.99 5.39 15.99; H114 -5.30 5.85 16.23; H115 -4.44 4.69 15.19; H116 -4.19 6.42 14.97; H117 -3.12 6.55 17.23; H118 -3.51 3.53 17.23; H119 -4.24 4.68 18.35; H120 -2.49 4.43 18.37; C121 1.12 1.80 15.36; C122 -0.06 2.65 14.99; C123 -1.41 2.17 15.41; O124 0.15 3.90 14.87; H125 2.03 2.16 14.88; H126 0.96 0.75 15.11; H127 1.25 1.88 16.45; H128 -0.17 2.16 13.33; H129 -2.20 2.75 14.93; H130 -1.49 2.33 16.49; H131 -1.55 1.11 15.20; C132 2.81 5.17 16.39; C133 2.19 6.56 16.33; C134 3.12 7.56 15.67; O135 0.98 6.51 15.61; H136 3.03 4.82 15.38; H137 2.12 4.47 16.86; H138 3.73 5.20 16.96; H139 1.95 6.90 17.34; H140 3.38 7.21 14.66; H141 2.65 8.54 15.58; H142 4.04 7.67 16.24; C143 -0.65 9.20 16.13; C144 -1.62 8.99 14.98; C145 -3.07 9.15 15.39; O146 -1.40 7.72 14.36; H147 0.38 9.12 15.79; H148 -0.82 8.45 16.91; H149 -0.80 10.19 16.56; H150 -1.39 9.77 14.22; H151 -3.73 8.95 14.54; H152 -3.25 10.17 15.73; H153 -3.32 8.45 16.20", "the path's end": "Cu82 -1.44 5.05 12.15; Cu83 -1.46 2.51 12.18; Cu84 0.71 3.78 12.20; Cu86 0.73 1.26 12.18; Cu100 -1.45 7.55 12.29; Cu104 0.74 6.26 12.06; Hf109 0.14 6.32 14.68; C110 -3.42 5.11 15.58; C111 -2.23 5.25 16.52; C112 -2.19 4.16 17.57; O113 -1.03 5.23 15.77; H114 -4.36 5.15 16.13; H115 -3.36 4.15 15.06; H116 -3.42 5.90 14.83; H117 -2.29 6.23 17.03; H118 -2.16 3.18 17.09; H119 -3.08 4.20 18.20; H120 -1.30 4.26 18.20; C121 3.26 3.03 15.53; C122 1.86 3.50 15.46; C123 0.79 2.57 15.91; O124 1.61 4.61 14.97; H125 3.97 3.86 15.50; H126 3.44 2.42 14.63; H127 3.44 2.38 16.39; H128 -0.01 2.50 13.10; H129 -0.20 2.97 15.67; H130 0.87 2.42 16.99; H131 0.94 1.60 15.44; C132 3.44 6.71 16.84; C133 2.49 7.82 16.44; C134 3.21 8.90 15.64; O135 1.44 7.29 15.67; H136 3.89 6.27 15.95; H137 2.91 5.93 17.39; H138 4.24 7.09 17.48; H139 2.05 8.28 17.34; H140 3.67 8.45 14.75; H141 2.52 9.68 15.30; H142 4.00 9.36 16.23; C143 -0.81 9.44 16.20; C144 -1.68 8.99 15.05; C145 -3.14 8.82 15.44; O146 -1.19 7.79 14.46; H147 0.21 9.61 15.87; H148 -0.79 8.68 16.99; H149 -1.20 10.37 16.62; H150 -1.63 9.78 14.26; H151 -3.73 8.46 14.59; H152 -3.56 9.78 15.75; H153 -3.24 8.11 16.26"}}, {"sort": "scission of its Hf–OiPr bond", "equation": "Hf(OiPr)₄ → Hf(OiPr)₃* + OiPr*", "reacting_bonds": {"where_the_path's_search_began": "with only the ligand brought to a Cu atom bonded to nine Cu", "bonds_to_break": ["Hf109–O113"], "pairs_that_the_search_drew_together": ["O113–Cu94"]}, "outcome": "One saddle was found on the path.", "values": [{"quantity": "barrier, from the bound molecule to the highest saddle", "eV": {"r²SCAN+rVV10": 0.55, "optB88-vdW": 0.59, "rev-vdW-DF2": 0.6, "RPBE": 0.85}, "agreement": "The slab's 3 methods with dispersion span 0.05 eV, or 9% of r²SCAN+rVV10's value."}, {"quantity": "energy of the highest saddle, from the reactants apart", "eV": {"r²SCAN+rVV10": -1.44, "optB88-vdW": -1.11, "rev-vdW-DF2": -0.79, "RPBE": 2.05}, "agreement": "The slab's 3 methods with dispersion agree on the sign, and span 0.65 eV, or 45% of r²SCAN+rVV10's value. RPBE, without dispersion, has the opposite sign to r²SCAN+rVV10."}, {"quantity": "reaction energy with all the products on the surface, from the reactants apart", "eV": {"r²SCAN+rVV10": -1.75, "optB88-vdW": -1.4, "rev-vdW-DF2": -1.09, "RPBE": 1.57}, "agreement": "The slab's 3 methods with dispersion agree on the sign, and span 0.66 eV, or 38% of r²SCAN+rVV10's value. RPBE, without dispersion, has the opposite sign to r²SCAN+rVV10."}], "states": [{"state": "the saddle", "is": "a saddle", "energy_eV": -1.44, "lengths_Å": {"Hf109–O113": 2.96, "O113–Cu94": 2.34}, "imaginary_wavenumber_per_cm": 36, "bonded_neighbours_Å": {"Cu94": "9 Cu at 2.46 to 2.63, Hf109 2.82", "Hf109": "O124 1.90, O146 1.91, O135 1.92, Cu82 2.81, Cu94 2.82, Cu99 3.08", "O113": "C111 1.45, Cu93 2.03, Cu89 2.04"}, "bader_charges_e": {"Cu94": -0.05, "Hf109": 2.43, "O113": -1.14, "sum over the atoms from the gas": -0.13}, "work_function_eV": 3.92, "dipole_e_Å": 0.84, "other_bonds_since_the_reactants": "Cu82–Hf109, Cu89–O113, Cu93–O113 and Cu99–Hf109 formed"}, {"state": "the path's end", "is": "a minimum", "energy_eV": -1.75, "lengths_Å": {"Hf109–O113": 4.73, "O113–Cu94": 2.0}, "bonded_neighbours_Å": {"Cu94": "O113 2.00, 9 Cu at 2.46 to 2.69", "Hf109": "O124 1.90, O146 1.91, O135 1.92, Cu82 2.67, Cu104 3.00, Cu100 3.10", "O113": "C111 1.44, Cu89 1.99, Cu94 2.00, Cu93 2.00"}, "bader_charges_e": {"Cu94": 0.2, "Hf109": 2.42, "O113": -1.14, "sum over the atoms from the gas": -0.13}, "work_function_eV": 3.9, "dipole_e_Å": 0.86, "other_bonds_since_the_reactants": "Cu82–Hf109, Cu89–O113, Cu93–O113, Cu100–Hf109 and Cu104–Hf109 formed"}]}], "rates": {"about": "Rates are by transition-state theory, from each named method's energies on r²SCAN+rVV10's structures, with a value for each temperature. The spread is the range of the methods' logarithms. rev-vdW-DF2 and optB88-vdW are close kin, so their agreement shows little. Gases are ideal, with their translation, rigid rotation, symmetry number and spin. Calculated vibrations are r²SCAN+rVV10's harmonic ones, of the whole molecule and of the surface's light atoms that it engages. A small imaginary one counts as real, and any under 50 cm⁻¹ is raised to that. Every site is taken to cover 0.2 nm², to match the calculated one, to ignore its neighbours and to trap each molecule that strikes it while it's empty. Desorption follows from that by detailed balance. “At once” marks a constant over kT/h, about 10¹³ s⁻¹, where this theory fails and no spread is given. A reaction's rate is how fast an unreacted site is converted for good, if that were its only reaction. A product can fall back until its by-product leaves, or until a further step uses it up, which is assumed to take a second. Only the time that a site spends unreacted is counted, so a rate can exceed that step's. An H atom that splits off an arriving molecule on a metal is assumed not to return. The rate includes the wait for a molecule, so it can't exceed the collisions, and methods that all reach that limit may still differ on the barrier. Tunnelling, other conformers and a weakly bound molecule's free gliding are left out, so the spread isn't the whole error. These are single steps on an ideal face, and not rates of growth.", "celsius": [150, 250, 350, 450], "gas_pressure_Pa": 10, "log10_collisions_with_a_site_per_second": [4.1, 4.1, 4.0, 4.0], "the_whole_molecule": {"vibrations": "calculated", "entropy_of_adsorption_J_per_mol_K_at_250_C_and_1_bar": -228, "desorption": {"log10_prefactor_per_second_at_250_C": 19.8, "arrhenius_activation_energy_eV_at_250_C": {"r²SCAN+rVV10": 1.96, "rev-vdW-DF2": 1.36, "optB88-vdW": 1.67}, "log10_rate_constant_per_second": {"r²SCAN+rVV10": [-3.6, 0.9, 3.9, 6.1], "rev-vdW-DF2": [3.6, 6.7, 8.8, 10.2], "optB88-vdW": [-0.1, 3.7, 6.2, 8.1], "spread": [7.2, 5.8, 4.9, 4.1]}}, "log10_share_of_sites_taken_if_it_did_not_react": {"r²SCAN+rVV10": [0.0, 0.0, -0.3, -2.1], "rev-vdW-DF2": [-0.1, -2.6, -4.7, -6.3], "optB88-vdW": [0.0, -0.2, -2.2, -4.1], "spread": [0.1, 2.6, 4.4, 4.2]}}, "reactions": [{"equation": "Hf(OiPr)₄ → C₁₂H₂₇HfO₄* + H*, by C–H scission", "note": "By r²SCAN+rVV10 at 150 °C its H could return within a second, so its rate holds only if that H is carried off.", "vibrations": "calculated", "over_its_transition_state_from_the_bound_molecule": {"log10_prefactor_per_second_at_250_C": 12.4, "arrhenius_activation_energy_eV_at_250_C": {"r²SCAN+rVV10": 0.81, "rev-vdW-DF2": 0.84, "optB88-vdW": 0.86}, "log10_rate_constant_per_second": {"r²SCAN+rVV10": [2.7, 4.6, 5.8, 6.8], "rev-vdW-DF2": [2.4, 4.3, 5.6, 6.6], "optB88-vdW": [2.2, 4.1, 5.5, 6.5], "spread": [0.5, 0.5, 0.3, 0.3]}}, "log10_reverse_rate_constant_per_second": {"r²SCAN+rVV10": [9.2, 9.8, 10.2, 10.5], "rev-vdW-DF2": [9.4, 9.9, 10.3, 10.6], "optB88-vdW": [9.4, 10.0, 10.4, 10.7], "spread": [0.2, 0.2, 0.2, 0.2]}, "log10_chance_that_a_colliding_molecule_reacts_before_it_leaves": {"r²SCAN+rVV10": [0.0, 0.0, 0.0, -0.1], "rev-vdW-DF2": [-1.2, -2.4, -3.1, -3.7], "optB88-vdW": [0.0, -0.1, -0.8, -1.6], "spread": [1.2, 2.4, 3.1, 3.6]}, "log10_rate_per_site_per_second_if_it_were_the_only_reaction": {"r²SCAN+rVV10": [2.7, 3.9, 4.0, 3.9], "rev-vdW-DF2": [2.3, 1.7, 0.9, 0.3], "optB88-vdW": [2.2, 3.7, 3.2, 2.3], "spread": [0.5, 2.2, 3.1, 3.6]}}, {"equation": "Hf(OiPr)₄ → Hf(OiPr)₃* + OiPr*", "note": "By r²SCAN+rVV10 at 150 °C its product mostly falls back, so its rate rests on the assumed further step, and would be higher if that is quicker, as when its parts move apart on the metal or one of them desorbs.", "vibrations": "calculated", "over_its_transition_state_from_the_bound_molecule": {"log10_prefactor_per_second_at_250_C": 11.8, "log10_rate_constant_per_second": {"r²SCAN+rVV10": [5.4, 6.6, 7.5, 8.1], "rev-vdW-DF2": [4.8, 6.1, 7.1, 7.7], "optB88-vdW": [4.9, 6.2, 7.1, 7.8], "spread": [0.6, 0.5, 0.4, 0.4]}}, "log10_rate_per_site_per_second_if_it_were_the_only_reaction": {"r²SCAN+rVV10": [-2.6, -2.1, -1.9, -3.5], "rev-vdW-DF2": [-3.4, -5.2, -6.9, -8.0], "optB88-vdW": [-3.3, -2.8, -4.4, -5.9], "spread": [0.8, 3.1, 5.0, 4.5]}}]}, "run_times": ["placing of the adsorbate's starts, by geometry alone: 13 s on 4 vCPUs (Intel Xeon).", "relaxations with a learned potential, and not DFT, 2 runs (153 atoms): 1 to 61 s each on one shared H100.", "anneals by molecular dynamics, and relaxations with a learned potential, and not DFT, 3 runs (153 atoms): 28 to 67 s each on one shared H100.", "search for poses with the learned potential PET-MAD-S 1.6.0 and D3 (153 atoms): 1,824 s on 16 vCPUs (Intel Xeon).", "r²SCAN+rVV10 relaxation, with the learned potential PET-MAD choosing the steps, 10 runs (108 to 153 atoms): 88 to 2,044 s each on 32 vCPUs (AMD EPYC, Intel Xeon).", "r²SCAN+rVV10 single point, with a search for lower electronic states, 10 runs (108 to 153 atoms): 611 to 1,982 s each on 32 vCPUs (AMD EPYC, Intel Xeon).", "r²SCAN+rVV10 relaxation of a molecule in the DFT code, with the learned potential PET-MAD choosing the steps (45 atoms): 133 s on 16 vCPUs (AMD EPYC).", "r²SCAN+rVV10 single point of a molecule in the DFT code, with a search for lower electronic states (45 atoms): 87 s on 16 vCPUs (AMD EPYC).", "search for the step's paths with the learned potential PET-MAD and D3(BJ), 2 runs (153 atoms): 8,635 to 8,791 s each on 16 vCPUs (AMD EPYC).", "r²SCAN+rVV10 search for saddles and their ends in the DFT code, with the learned potential PET-MAD choosing the steps, 2 runs (153 atoms): 9,058 to 13,067 s each on 32 vCPUs (AMD EPYC, Intel Xeon).", "rev-vdW-DF2 single point of a molecule in the DFT code, with a search for lower electronic states (45 atoms): 51 s on 16 vCPUs (AMD EPYC).", "optB88-vdW single point of a molecule in the DFT code, with a search for lower electronic states (45 atoms): 54 s on 16 vCPUs (AMD EPYC).", "RPBE single point of a molecule in the DFT code, with a search for lower electronic states (45 atoms): 47 s on 16 vCPUs (AMD EPYC).", "rev-vdW-DF2 single point, with a search for lower electronic states (108 atoms): 302 s on 32 vCPUs (AMD EPYC).", "optB88-vdW single point, with a search for lower electronic states, 2 runs (108 to 153 atoms): 625 to 943 s each on 32 vCPUs (Intel Xeon).", "RPBE single point, with a search for lower electronic states, 2 runs (108 to 153 atoms): 303 to 1,528 s each on 32 vCPUs (AMD EPYC, Intel Xeon).", "a run of the DFT code that needed more memory, 5 runs (153 atoms): 577 to 3,165 s each on 32 vCPUs (AMD EPYC, Intel Xeon).", "rev-vdW-DF2 single points on 3 structures in the DFT code, with a search for lower electronic states, 2 runs (153 atoms): 2,177 to 2,374 s each on 60 vCPUs (Intel Xeon).", "optB88-vdW single points on 3 structures in the DFT code, with a search for lower electronic states, 2 runs (153 atoms): 2,678 to 2,753 s each on 60 vCPUs (Intel Xeon).", "RPBE single points on 3 structures in the DFT code, with a search for lower electronic states, 2 runs (153 atoms): 2,833 to 3,778 s each on 32 vCPUs (AMD EPYC).", "r²SCAN+rVV10 force constants by finite differences in the DFT code, 20 runs (153 atoms): 5,284 to 21,274 s each on 32 vCPUs (AMD EPYC, Intel Xeon).", "r²SCAN+rVV10 force constants by finite differences in the DFT code, 2 runs (45 atoms): 2,015 to 2,165 s each on 16 vCPUs (AMD EPYC).", "rev-vdW-DF2 single point, with a search for lower electronic states (153 atoms): 591 s on 60 vCPUs (AMD EPYC)."]}